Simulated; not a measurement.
{"formula": "Rb2OsCl6", "space_group": "I4/mmm", "property": "magnetic ordering temperature, exchange couplings and magnons", "method": {"name": "r²SCAN+rVV10 fit to collinear orders' energies, with a classical Monte Carlo", "program": "The DFT code and UppASD 6.0.2", "known_error": "On insulators in our tests, it came within a quarter of the measured ordering temperature for 8 of 17, and was mostly too high."}, "notes": ["The couplings are from the energies of collinear orders, with the relaxed crystal held. 9 runs were made, in cells of up to 36 atoms. The k-meshes have 18 to 36 points.", "The magnons are from linear spin-wave theory without anisotropy.", "The Curie–Weiss temperature is much rougher than an ordering temperature, and can have the wrong sign where couplings compete.", "A coupling's neighbours are the number of such pairs that an atom of its first site has, on average.", "With the same couplings, quantum spins S would have mean-field and Curie–Weiss temperatures (S + 1)/S times as large as these classical ones.", "The values leave out spin–orbit coupling.", "The remaining notes are on the crystal's structure and ground state.", "The ground state's two gaps alone don't show whether spin–orbit coupling has inverted the bands.", "Without a U, the gap in r²SCAN+rVV10 of a compound with moments on an open d shell can be several times too narrow.", "With spin–orbit coupling a gap in r²SCAN+rVV10 is usually too narrow, unless the bands are inverted, so it needn't be nearer the real one than the gap without.", "The magnetic orders were compared without spin–orbit coupling, which is strong on Os, and can change which is lowest.", "r²SCAN+rVV10 can choose the wrong magnetic order, or give one to a crystal that really has none."], "caution": "Some of these results are doubtful; see the notes after them.", "values": {"neel_temperature_K": 63, "mean_field_temperature_K": 82, "curie_weiss_temperature_K": -82, "model_keeps_the_order": true, "magnon_bandwidth_meV": 21, "fastest_magnon_speed_km_per_s": 15, "slowest_magnon_speed_km_per_s": 11, "mean_spins_with_what_they_induce_μB": {"Os": 2.0}, "chief_couplings": [{"pair": "Os–Os", "distance_Å": 6.88, "neighbours": 8, "spins": "opposed", "J_meV": -2.66}]}, "structure": {"cell": {"a": 7.098, "c": 9.418}, "sites": [["Rb", "4d", 0, 0.5, 0.25], ["Os", "2a", 0, 0, 0], ["Cl", "4e", 0, 0, 0.2451], ["Cl", "8h", 0.2349, 0.2349, 0]], "relaxed_in": "r²SCAN+rVV10", "starting_structure": "a calculated one, made by putting other elements into a structure from the Materials Project or the Crystallography Open Database and relaxing it with the learned potential PET-OMat"}, "ground_state": {"method": "r²SCAN+rVV10", "program": "dft", "energy_above_hull_meV_per_atom": 0, "magnetic_order": "antiferromagnetic"}, "notes_on_the_results": {"notes": ["They are fitted to E = −Σ J e·e over pairs of unit vectors, so a positive J favours parallel spins. There are 2 couplings, out to 7.1 Å, which take in those of longer bonds. Of the couplings, 1 is too small to tell from none, and taken as none. The fit misses the energies by 0.55 meV per spin, where those energies span 22 meV per spin. So large a misfit could hide weak couplings that matter, so the results are rough.", "All of one atom's couplings add up to: Os +21.3 meV. In such a sum each counts as positive where it favours this order. In the model, parallel spins lie 21 meV per spin above this order, with the structure held.", "In the model this order is stable against every small turn, so no spiral, canting or other order lies lower.", "The remaining notes are on the crystal's structure and ground state.", "The crystal's relaxation began in space group Fm-3m with 9 atoms in the primitive cell, and didn't keep that symmetry.", "By the formula's charges, its Os has four 5d electrons, and in an octahedron spin–orbit coupling usually leaves such an ion with no moment (J = 0). So the real crystal may well have no moments on Os, and no order of them. In our tests K₂OsBr₆ and Ba₂YIrO₆ kept their moments even with the coupling, though both are really non-magnetic (Warzanowski et al., doi:10.1103/PhysRevB.108.125120, 2023; and Hammerath et al., arXiv:1707.06027, 2017)."]}, "run_times": {"this_property": ["r²SCAN+rVV10 single point, 2 runs (18 atoms, 36 k-points, spin-polarised): 19 to 33 s each on 4 vCPUs (Intel Xeon).", "r²SCAN+rVV10 single point, 7 runs (36 atoms, spin-polarised): from 7 s (3×3×3 k-mesh) to 55 s (24 k-points) on 16 vCPUs, summing to 3.2 min.", "UppASD, classical Heisenberg Monte Carlo temperature scan with the model's ground state and spin waves (2 spins and 8 couplings per cell, supercells of some thousands of spins): 21 s on 16 vCPUs (AMD EPYC).", "Together these used 60 vCPU-minutes."]}}